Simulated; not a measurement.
{"series": "Crystals of M(C6H14NS)2Cl (C6H14NS is CN(C)CC(C)(C)[S-])", "what_changes": "the metal M, or the crystal's form", "about": "These values are gathered from the members' own records, and the series may have further members that aren't given here. A pair of members is compared in the methods that have both. The methods disagree on it if two put it in opposite orders, each by more than any stated margin, and it's otherwise too close to tell if one is within that margin. Signs are counted likewise. A percentage is null where the mean size is within the margin. Agreement between methods doesn't show that they're right.", "quantities": [{"quantity": "the static energy of sublimation, in kJ/mol", "methods_and_checks": ["Plane-wave PAW DFT in VASP 6.6.1, at 520 eV, without spin–orbit coupling. rev-vdW-DF2 relaxed the crystal, with its cell and in its starting symmetry unless a mode at Γ proved clearly unstable, and the free molecule. r²SCAN-D4, r²SCAN+rVV10 and, in all but the dearest crystals, PBE0-D4 are single points on those structures. The compound is taken to stay this crystal and to evaporate whole: melting, other crystal forms, the loss of a ligand and decomposition weren't calculated, so a value doesn't show that it can be sublimed. In a check against measurements, rev-vdW-DF2 met our marks for enthalpies and temperatures, but missed our mark for changes between like compounds. They're mostly halides, carbonyls, cyclopentadienyls and β-diketonates, with no amide or alkoxide. Some vibrations, single points and gases' shapes were redone after its first scores. On 69 measured crystals the enthalpy's mean error was 13% in rev-vdW-DF2, 13% in r²SCAN-D4, 19% in r²SCAN+rVV10 and 11% in PBE0-D4, with biases of +8%, +3%, +17% and +3%. Part of that is the measurements', as two of one compound differ by 13% on average, in the 39 that have several. In rev-vdW-DF2 the change between 92 like pairs was off by 14 kJ/mol (81% of its mean size), with the right sign in 40 of the 53 changes of 10 kJ/mol or more. On 29, the kelvins at which a measured pressure is reached were off by 8%, 12%, 8% and 12%, in that order of methods, and the pressures by a mean 1.0, 1.6, 1.0 and 1.7 powers of ten. For the 16 metal-organics, hypothetical packings included, log10 of the calculated pressure over the measured one averaged +1.2, +1.9, +0.1 and +2.4, and 9 M(acac)3's entropies of sublimation were 12 to 20% too high, which r²SCAN+rVV10's high enthalpies offset. Hypothetical packings were off by 24% in 25 enthalpies and 15% in 6 temperatures, in rev-vdW-DF2. The worst temperature, ZrBr4's, was off by -44%."], "members": [{"member": "Ga(C6H14NS)2Cl in P2_12_12_1, hypothetical, packed as its analogue in COD 1565223", "rev-vdW-DF2": 128.8, "r²SCAN-D4": 115.0, "r²SCAN+rVV10": 130.2, "PBE0-D4": 112.3}, {"member": "In(C6H14NS)2Cl in P2_12_12_1, COD 1565223", "rev-vdW-DF2": 135.6, "r²SCAN-D4": 120.5, "r²SCAN+rVV10": 137.5, "PBE0-D4": 117.6}], "agreement": {"margin": 2.0, "all methods": {"on_each_member's_sign": {"agree": 2, "disagree": 0}, "on_each_pair's_order": {"agree": 1, "disagree": 0}}, "r²SCAN-D4 against rev-vdW-DF2": {"on_each_member's_sign": {"agree": 2, "disagree": 0}, "on_each_pair's_order": {"agree": 1, "disagree": 0}, "mean_difference": -14.5, "mean_absolute_difference_as_percent_of_the_mean_size": 10.9, "mean_absolute_difference_in_changes_between_members_as_percent_of_their_mean_size": 19.1}, "r²SCAN+rVV10 against rev-vdW-DF2": {"on_each_member's_sign": {"agree": 2, "disagree": 0}, "on_each_pair's_order": {"agree": 1, "disagree": 0}, "mean_difference": 1.65, "mean_absolute_difference_as_percent_of_the_mean_size": 1.2, "mean_absolute_difference_in_changes_between_members_as_percent_of_their_mean_size": 7.4}, "PBE0-D4 against rev-vdW-DF2": {"on_each_member's_sign": {"agree": 2, "disagree": 0}, "on_each_pair's_order": {"agree": 1, "disagree": 0}, "mean_difference": -17.3, "mean_absolute_difference_as_percent_of_the_mean_size": 13.0, "mean_absolute_difference_in_changes_between_members_as_percent_of_their_mean_size": 22.1}}}]}